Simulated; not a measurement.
{"formula": "V4Mo2C3As3", "space_group": "C2/c", "property": "electric field gradients and quadrupole couplings", "method": {"name": "r²SCAN", "program": "dft", "known_error": "In our tests on 74 crystals, 83 quadrupole couplings of various elements lay typically 10% from the measured ones, and within 25% four times in five, though small ones can be far off."}, "notes": ["The gradients are for atoms at rest. Vzz is the tensor's principal value of largest size. A coupling is the size of eQVzz/h, for the isotope's tabulated quadrupole moment Q (Stone, IAEA, INDC(NDS)-0833, 2021). A site's number counts its element's sites in the structure's order."], "structure": {"cell": {"a": 9.438, "b": 5.452, "c": 11.907, "beta": 105.29}, "sites": [["V", "8f", 0.1131, 0.0866, 0.0902], ["V", "8f", 0.2215, 0.0815, 0.4098], ["Mo", "8f", 0.0508, 0.4182, 0.9077], ["C", "4c", 0.25, 0.25, 0], ["C", "8f", 0.0872, 0.2389, 0.5], ["As", "4e", 0, 0.9281, 0.25], ["As", "8f", 0.1727, 0.4108, 0.2505]], "relaxed_in": "r²SCAN", "starting_structure": "a calculated one from the Open Quantum Materials Database"}, "values": {"sites": {"V1": {"Vzz_1e21_V_per_m2": 1.19, "asymmetry": 0.19, "isotope": "51V", "quadrupole_coupling_size_MHz": 1.49, "highest_NQR_line_MHz": 0.319}, "V2": {"Vzz_1e21_V_per_m2": 1.19, "asymmetry": 0.22, "isotope": "51V", "quadrupole_coupling_size_MHz": 1.49, "highest_NQR_line_MHz": 0.318}, "Mo": {"Vzz_1e21_V_per_m2": 2.41, "asymmetry": 0.36, "isotope": "95Mo", "quadrupole_coupling_size_MHz": 1.28, "highest_NQR_line_MHz": 0.376}, "C1": {"Vzz_1e21_V_per_m2": 0.39, "asymmetry": 0.16}, "C2": {"Vzz_1e21_V_per_m2": 0.41, "asymmetry": 0.13}, "As1": {"Vzz_1e21_V_per_m2": -9.43, "asymmetry": 0.11, "Vzz_axis": "at 44° to its shortest bond (to V)", "isotope": "75As", "quadrupole_coupling_size_MHz": 70.9, "highest_NQR_line_MHz": 35.5}, "As2": {"Vzz_1e21_V_per_m2": -9.41, "asymmetry": 0.12, "Vzz_axis": "at 44° to its shortest bond (to V)", "isotope": "75As", "quadrupole_coupling_size_MHz": 70.8, "highest_NQR_line_MHz": 35.5}}}, "ground_state": {"method": "r²SCAN", "program": "dft", "energy_above_hull_meV_per_atom": 73, "magnetic_order": "none"}, "notes_on_the_results": {"notes": ["By Löwdin's projections, As1's p orbital along the axis of Vzz holds 1.32 electrons, and the two across it 1.17 each on average; As2's p orbital along the axis of Vzz holds 1.32 electrons, and the two across it 1.17 each on average. These counts move charge from anions to cations, so they compare only between sites with like neighbours, and to about 0.03 electron. In our tests an imbalance of under 0.2 electron followed the gradient poorly.", "At V1, V2, Mo, C1 and C2, a coarser mesh of k-points may change the gradient by up to a quarter, or by 0.04 × 10²¹ V/m² where it is small."]}, "run_times": {"this_property": ["r²SCAN single point with electric field gradients, 2 runs (24 atoms): 43 s (288 k-points) and 77 s (720 k-points) on 16 vCPUs (Intel Xeon).", "r²SCAN single point (24 atoms, 288 k-points): 49 s on 16 vCPUs (Intel Xeon).", "Together these used 45 vCPU-minutes."]}}